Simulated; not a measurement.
{"formula": "Ba2BeP2", "space_group": "Ibam", "property": "lattice thermal conductivity", "of": {"temperature_K": 300}, "method": {"name": "the phonons' Boltzmann equation with three-phonon, four-phonon and isotope scattering, and wave-like tunnelling between branches, on forces from r²SCAN+rVV10", "program": "The DFT code, phono3py 4.13 and FourPhonon 1.3, with our own scripts for the force constants", "known_error": "In our test of r²SCAN near 300 K on 44 crystals that are bonded in three dimensions, it lay typically 13% above single crystals' measured values and 50% above polycrystals', and one in ten was off by a factor of 2."}, "notes": ["The crystal is taken as perfectly ordered, and any mixing of its elements on one kind of site, as in a solid solution, would usually lower the conductivity, and greatly if their masses differ widely.", "The conductivity is a mean over directions, for the perfect lattice as it is at 0 K, whether or not that survives to this temperature.", "The force constants were fitted to the forces in 128 randomly displaced supercells, with Born charges found by perturbation theory with r²SCAN.", "The strongest bonds set the cubic forces' share, which says little of a loosely held atom.", "The carriers' medians are weighted by the heat that each mode carries, and that of the free path needn't be the product of the other two. These medians follow whichever modes still carry the heat, so more scattering can raise them.", "Branches are counted from the lowest at each wavevector.", "The phonons' mesh has 990 wavevectors, and a listed mode's share of the heat is that of all its equivalent wavevectors together. The modes nearest Γ also stand for the longer waves that the mesh misses, so their shares, and those of the lowest frequencies, depend on the mesh.", "Tunnelling between branches is in the conductivity, and is left out of the shares of the heat and of the medians.", "Wavevectors q are in the reciprocal axes of the conventional cell. After ≡ comes the shortest equivalent one."], "caution": "The crystal's structure or ground state is in some doubt; see the notes after the results.", "structure": {"cell": {"a": 6.646, "b": 13.024, "c": 6.109}, "sites": [["Ba", "8j", 0.1952, 0.3609, 0], ["Be", "4a", 0, 0, 0.25], ["P", "8j", 0.1818, 0.0976, 0]], "relaxed_in": "r²SCAN+rVV10", "starting_structure": "a calculated one, made by putting other elements into a structure from the Materials Project or the Crystallography Open Database and relaxing it with the learned potential PET-OMat"}, "values": {"conductivity_W_per_m_K": 3.2, "conductivity_by_axis_W_per_m_K": {"a": 2.9, "b": 2.3, "c": 4.3}, "isotopically_pure_conductivity_W_per_m_K": 3.2, "conductivity_in_100_nm_grains_W_per_m_K": 2.2, "conductivity_by_axis_within_one_100_nm_grain_W_per_m_K": {"a": 1.9, "b": 1.5, "c": 3.1}, "frequency_below_which_heat_is_carried_in_100_nm_grains_cm-1": {"50%": 52, "90%": 182}, "percent_of_heat_by_the_lowest_three_branches_in_100_nm_grains": 61, "lattice_thermal_diffusivity_mm2_per_s": 2.2, "isochoric_heat_capacity_MJ_per_m3_K": 1.42, "heat_carriers": {"median_free_path_nm": 37, "median_speed_km_per_s": 2.1, "median_lifetime_ps": 16, "percent_of_heat_capacity_that_carries_half_the_heat": 1.2}, "frequency_below_which_heat_is_carried_cm-1": {"50%": 46, "90%": 104}, "percent_of_heat_by_frequency_cm-1": {"0 to 20": 11, "20 to 40": 32, "40 to 60": 27, "60 to 80": 13, "80 to 100": 6, "100 to 120": 1, "120 to 140": 0, "140 to 160": 1, "160 to 180": 1, "180 to 200": 2, "over 200": 5}, "percent_of_heat_by_branch": {"1": 24, "2": 21, "3": 27, "4": 2, "5": 3, "6": 3, "7 to 30": 20}, "modes_that_carry_the_most_heat": [{"branch": 3, "at": "q = (0, 1/5, 1/11)", "equivalent_wavevectors": 4, "frequency_cm-1": 28, "speed_km_per_s": 4.0, "lifetime_ps": 45, "percent_of_heat": 2.3}, {"branch": 3, "at": "q = (1/9, 1/5, 1/11)", "equivalent_wavevectors": 8, "frequency_cm-1": 35, "speed_km_per_s": 3.9, "lifetime_ps": 26, "percent_of_heat": 2.3}, {"branch": 3, "at": "q = (0, 0, 1/11)", "equivalent_wavevectors": 2, "frequency_cm-1": 25, "speed_km_per_s": 4.8, "lifetime_ps": 49, "percent_of_heat": 2.0}, {"branch": 1, "at": "q = (1/9, 0, 0)", "equivalent_wavevectors": 2, "frequency_cm-1": 12, "speed_km_per_s": 2.1, "lifetime_ps": 190, "percent_of_heat": 1.8}, {"branch": 3, "at": "q = (1/9, 0, 0)", "equivalent_wavevectors": 2, "frequency_cm-1": 23, "speed_km_per_s": 4.1, "lifetime_ps": 49, "percent_of_heat": 1.7}, {"branch": 3, "at": "q = (1/9, 1/5, 0)", "equivalent_wavevectors": 4, "frequency_cm-1": 30, "speed_km_per_s": 3.8, "lifetime_ps": 35, "percent_of_heat": 1.7}, {"branch": 3, "at": "q = (0, 1/5, 0)", "equivalent_wavevectors": 2, "frequency_cm-1": 23, "speed_km_per_s": 4.3, "lifetime_ps": 48, "percent_of_heat": 1.7}, {"branch": 3, "at": "q = (1/9, 0, 1/11)", "equivalent_wavevectors": 4, "frequency_cm-1": 31, "speed_km_per_s": 4.2, "lifetime_ps": 28, "percent_of_heat": 1.6}], "heat_capacity_weighted_anharmonic_linewidth_percent_of_frequency": 2.0, "cubic_forces_at_classical_thermal_displacements_percent_of_harmonic": 20, "four_phonon_percent_of_heat_carrying_phonons_scattering": 8, "tunnelling_percent_of_conductivity": 4}, "ground_state": {"method": "r²SCAN+rVV10", "program": "dft", "energy_above_hull_meV_per_atom": 0, "magnetic_order": "none"}, "notes_on_the_results": {"notes": ["The conductivity would be 9% higher without four-phonon scattering, and 1% lower in the relaxation-time approximation.", "Our own correction for the longest sound waves, which phono3py's mesh samples poorly, gives 11% of the conductivity.", "The grains' walls are taken to scatter every phonon. The conductivity in grains includes 0.11 W/(m K) of tunnelling, which was calculated again with the walls' scattering added to the modes' widths. The values by axis within one grain include tunnelling.", "Tunnelling isn't calculated again for the mean values without four-phonon scattering and with one isotope of each element, but is held at 0.11 W/(m K).", "By the fitted force constants, the lowest optical mode at Γ is 72 cm⁻¹, moving the atoms mostly along a, with 96% of its kinetic energy on Ba; and the lowest mode of the waves that double the cell, at the zone-boundary point q = (0, 0, 1) ≡ (0, 1, 0), is 34 cm⁻¹, moving the atoms mostly along a, with 75% of its kinetic energy on Ba and 21% on P. Under 40 cm⁻¹ the fit can be off by tens of cm⁻¹, and can hide a weak instability. A mode can be low because its atoms are heavy, so these shares needn't show which atom is held most loosely.", "A separate calculation of its harmonic spectrum, by frozen waves, found no imaginary mode at its own wavevectors.", "The remaining notes are on the crystal's structure and ground state.", "At its size, the gap in r²SCAN+rVV10 is typically 20 to 40% too narrow, by our tests, and can be under half the real one."]}, "run_times": {"this_property": ["Drawing of randomly displaced supercells: 2 s on 4 vCPUs (Intel Xeon).", "r²SCAN+rVV10 single point, 114 runs: from 5 s (30 atoms, 2×2×2 k-mesh) to 28 s (50 atoms, 9 k-points) on 16 vCPUs (Intel Xeon), summing to 21 min.", "r²SCAN+rVV10 single point, 18 runs: from 16 s (30 atoms, 6 k-points) to 48 s (40 atoms, 4 k-points) on 4 vCPUs (Intel Xeon), summing to 8.3 min.", "r²SCAN DFPT permittivity and Born charges with their ground state (10 atoms, 147 k-points, further k-points of its own for the field's response): 50 s on 16 vCPUs (Intel Xeon).", "phono3py and FourPhonon, phonon Boltzmann transport with three-phonon scattering and randomly sampled four-phonon processes, after a fit of force constants to given forces (10 atoms, 990 three-phonon q-points): 3.0 min on 16 vCPUs (AMD EPYC).", "Together these used 7.3 vCPU-hours."]}}